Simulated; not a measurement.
{"formula": "Ca17Mg11Al", "space_group": "Cm", "property": "electric field gradients and quadrupole couplings", "method": {"name": "r²SCAN", "program": "dft", "known_error": "These runs use the DFT code's usual PAW data, as the ground state did."}, "notes": ["The gradients are for atoms at rest. Vzz is the tensor's principal value of largest size. A coupling is the size of eQVzz/h, for the isotope's tabulated quadrupole moment Q (Stone, IAEA, INDC(NDS)-0833, 2021). A site's number counts its element's sites in the structure's order.", "The gradients are those of the magnetic state, whose order, uneven filling of the orbitals or slight distortion can give a site a gradient or an asymmetry that the structure's symmetry forbids. Where it makes a site's atoms differ, the largest is given. An NQR line leaves out the hyperfine field of that order, which would split it."], "caution": "Some of these results are doubtful; see the notes after them.", "structure": {"cell": {"a": 12.393, "b": 17.209, "c": 10.695, "beta": 122.99}, "sites": [["Ca", "2a", 0, 0, 0], ["Ca", "2a", 0.0091, 0, 0.4079], ["Ca", "2a", 0.309, 0, 0.0621], ["Ca", "2a", 0.3286, 0, 0.7248], ["Ca", "2a", 0.7096, 0, 0.3953], ["Ca", "4b", 0.1028, 0.205, 0.0339], ["Ca", "4b", 0.2651, 0.3704, 0.7074], ["Ca", "4b", 0.311, 0.2999, 0.4064], ["Ca", "4b", 0.3457, 0.3624, 0.0988], ["Ca", "4b", 0.4745, 0.1649, 0.2941], ["Ca", "4b", 0.4898, 0.1729, 0.7121], ["Mg", "2a", 0.4928, 0, 0.5204], ["Mg", "4b", 0.0685, 0.4101, 0.0547], ["Mg", "4b", 0.0466, 0.0918, 0.7223], ["Mg", "4b", 0.1431, 0.1841, 0.5399], ["Mg", "4b", 0.23, 0.0925, 0.35], ["Mg", "4b", 0.3053, 0.1876, 0.8915], ["Al", "2a", 0.6545, 0, 0.8607]], "relaxed_in": "r²SCAN", "starting_structure": "a calculated one from the Alexandria database"}, "values": {"sites": {"Ca1": {"Vzz_1e21_V_per_m2": -0.71, "asymmetry": 0.95, "isotope": "43Ca", "quadrupole_coupling_size_MHz": 0.705, "highest_NQR_line_MHz": 0.136}, "Ca2": {"Vzz_1e21_V_per_m2": 1.92, "asymmetry": 0.07, "isotope": "43Ca", "quadrupole_coupling_size_MHz": 1.9, "highest_NQR_line_MHz": 0.406}, "Ca3": {"Vzz_1e21_V_per_m2": 0.52, "asymmetry": 0.81, "isotope": "43Ca", "quadrupole_coupling_size_MHz": 0.514, "highest_NQR_line_MHz": 0.103}, "Ca4": {"Vzz_1e21_V_per_m2": 0.28, "asymmetry": 0.47, "isotope": "43Ca", "quadrupole_coupling_size_MHz": 0.277, "highest_NQR_line_MHz": 0.058}, "Ca5": {"Vzz_1e21_V_per_m2": -0.59, "asymmetry": 0.26, "isotope": "43Ca", "quadrupole_coupling_size_MHz": 0.579, "highest_NQR_line_MHz": 0.123}, "Ca6": {"Vzz_1e21_V_per_m2": 0.97, "asymmetry": 0.07, "isotope": "43Ca", "quadrupole_coupling_size_MHz": 0.959, "highest_NQR_line_MHz": 0.205}, "Ca7": {"Vzz_1e21_V_per_m2": 1.2, "asymmetry": 0.32, "isotope": "43Ca", "quadrupole_coupling_size_MHz": 1.18, "highest_NQR_line_MHz": 0.251}, "Ca8": {"Vzz_1e21_V_per_m2": -0.48, "asymmetry": 0.92, "isotope": "43Ca", "quadrupole_coupling_size_MHz": 0.47, "highest_NQR_line_MHz": 0.092}, "Ca9": {"Vzz_1e21_V_per_m2": -0.7, "asymmetry": 0.22, "isotope": "43Ca", "quadrupole_coupling_size_MHz": 0.69, "highest_NQR_line_MHz": 0.147}, "Ca10": {"Vzz_1e21_V_per_m2": 0.98, "asymmetry": 0.65, "isotope": "43Ca", "quadrupole_coupling_size_MHz": 0.965, "highest_NQR_line_MHz": 0.198}, "Ca11": {"Vzz_1e21_V_per_m2": 0.76, "asymmetry": 0.66, "isotope": "43Ca", "quadrupole_coupling_size_MHz": 0.752, "highest_NQR_line_MHz": 0.154}, "Mg1": {"Vzz_1e21_V_per_m2": -0.49, "asymmetry": 0.21, "isotope": "25Mg", "quadrupole_coupling_size_MHz": 2.37, "highest_NQR_line_MHz": 0.703}, "Mg2": {"Vzz_1e21_V_per_m2": 0.54, "asymmetry": 0.65, "isotope": "25Mg", "quadrupole_coupling_size_MHz": 2.61, "highest_NQR_line_MHz": 0.73}, "Mg3": {"Vzz_1e21_V_per_m2": 0.38, "asymmetry": 0.32, "isotope": "25Mg", "quadrupole_coupling_size_MHz": 1.85, "highest_NQR_line_MHz": 0.543}, "Mg4": {"Vzz_1e21_V_per_m2": 0.32, "asymmetry": 0.62, "isotope": "25Mg", "quadrupole_coupling_size_MHz": 1.56, "highest_NQR_line_MHz": 0.439}, "Mg5": {"Vzz_1e21_V_per_m2": 0.42, "asymmetry": 0.74, "isotope": "25Mg", "quadrupole_coupling_size_MHz": 2.02, "highest_NQR_line_MHz": 0.559}, "Mg6": {"Vzz_1e21_V_per_m2": -0.44, "asymmetry": 0.54, "isotope": "25Mg", "quadrupole_coupling_size_MHz": 2.13, "highest_NQR_line_MHz": 0.608}, "Al": {"Vzz_1e21_V_per_m2": 1.35, "asymmetry": 0.07, "Vzz_axis": "at 27° to its shortest bond (to Mg)", "isotope": "27Al", "quadrupole_coupling_size_MHz": 4.78, "highest_NQR_line_MHz": 1.43}}}, "ground_state": {"method": "r²SCAN", "program": "dft", "energy_above_hull_meV_per_atom": 59, "magnetic_order": "ferrimagnetic"}, "notes_on_the_results": {"notes": ["At Ca1, Ca2, Ca3, Ca4, Ca5, Ca6, Ca7, Ca8, Ca9, Ca10, Ca11, Mg1, Mg2, Mg3, Mg4, Mg5 and Mg6, a coarser mesh of k-points may change the gradient by up to a quarter, or by 0.04 × 10²¹ V/m² where it is small.", "Where the asymmetry is near 1, Vzz's sign and axis say little.", "The remaining notes are on the crystal's structure and ground state.", "The crystal's relaxation moved far from the starting structure.", "DFT often gives a metal weak moments that the real one lacks, so this one's may not be real."]}, "run_times": {"this_property": ["r²SCAN single point with electric field gradients (29 atoms, 105 k-points, spin-polarised): 15 min on 16 vCPUs (Intel Xeon).", "r²SCAN single point with electric field gradients on a coarser k-mesh as a check (29 atoms, 60 k-points, spin-polarised): 9.2 min on 16 vCPUs (Intel Xeon).", "Together these used 6.6 vCPU-hours."]}}